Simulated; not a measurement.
{"formula": "Mn5O8", "space_group": "C2/m", "property": "dielectric response", "method": {"name": "r²SCAN+U (U = 1.7 eV on Mn) finite displacements for the vibrations and the Born charges, by forces and Berry phases, and HSE06 perturbation theory for the electronic permittivity, at 0 K, in its magnetic order", "program": "dft", "known_error": "In our tests of this method on magnetic insulators in which HSE06 gave a value, most of them with a U, the electronic permittivity was typically 5% from the measured one (12 crystals, whose mean errors reached 10%), and the static one typically 7% (15, many measured at room temperature, whose mean errors reached 21%)."}, "notes": ["The indices and the reflectance, at normal incidence, hold well below the gap and above the vibrations, and the polarisability is by Clausius and Mossotti's relation. A single permittivity is a mean over directions, and the single index and the reflectance follow from the mean electronic permittivity. The principal indices are listed lowest first, and the birefringence is their spread.", "Tensors have x along a and y in the plane of a and b, and a Born tensor is that of the atom at its site's listed position, with a row for each direction of the field. An element's sites are numbered in the structure's order.", "The listed frequencies are harmonic, at Γ and transverse, with each degenerate set given once. Stability away from Γ wasn't calculated.", "The remaining notes are on the crystal's structure and ground state.", "In our tests on oxides, the gap in r²SCAN with a U missed measured ones by 0.5 eV on average, and was about as often too wide as too narrow.", "r²SCAN+U can choose the wrong magnetic order, or give one to a crystal that really has none."], "caution": "Some of these results are doubtful; see the notes after them.", "values": {"static_permittivity": 13.9, "electronic_permittivity": 5.95, "ionic_permittivity": 7.93, "refractive_index": 2.44, "principal_refractive_indices": [2.215, 2.51, 2.579], "birefringence": 0.364, "reflectance_below_the_gap": 0.175, "electronic_polarisability_Å3_per_formula_unit": 20.3, "static_permittivity_tensor": [[11.2, 0, -0.7], [0, 15.6, 0], [-0.7, 0, 14.8]], "electronic_permittivity_tensor": [[4.95, 0, -0.27], [0, 6.3, 0], [-0.27, 0, 6.61]], "born_charges_e": [{"site": "Mn1", "mean": 3.89, "tensor": [[2.97, 0, -1.77], [0, 3.97, 0], [-2.45, 0, 4.74]]}, {"site": "Mn2", "mean": 3.98, "tensor": [[1.74, 0, -0.24], [0, 5.69, 0], [-0.24, 0, 4.52]]}, {"site": "Mn3", "mean": 2.54, "tensor": [[3.33, 0, 0.31], [0, 2.16, 0], [0.41, 0, 2.12]]}, {"site": "O1", "mean": -2.14, "tensor": [[-1.22, 0, 0.23], [0, -2.65, 0], [0.41, 0, -2.55]]}, {"site": "O2", "mean": -2.12, "tensor": [[-1.96, 0, 0.62], [0, -3.39, 0], [0.4, 0, -1.0]]}, {"site": "O3", "mean": -2.11, "tensor": [[-1.69, -0.68, -0.02], [-0.7, -1.9, 0.25], [0.13, 0.27, -2.73]]}], "infrared_active_frequencies_cm-1": [182, 196, 224, 243, 297, 335, 347, 387, 437, 441, 469, 499, 517, 562, 569, 612, 620, 653], "permittivity_that_each_adds": [0.28, 0.41, 0.93, 0.58, 0.22, 0.12, 0.0, 0.62, 1.56, 0.42, 0.63, 0.92, 0.52, 0.07, 0.23, 0.05, 0.06, 0.31], "other_optical_frequencies_cm-1": [175, 177, 197, 234, 277, 302, 316, 421, 434, 444, 492, 503, 515, 533, 595, 600, 643, 694], "highest_polar_longitudinal_frequency_cm-1": 731}, "structure": {"cell": {"a": 10.358, "b": 5.731, "c": 4.876, "beta": 109.28}, "sites": [["Mn", "2a", 0, 0, 0], ["Mn", "4h", 0, 0.2595, 0.5], ["Mn", "4i", 0.2809, 0, 0.8439], ["O", "4i", 0.1026, 0, 0.4073], ["O", "4i", 0.3944, 0, 0.5643], ["O", "8j", 0.1097, 0.2252, 0.8942]], "relaxed_in": "r²SCAN+U (U = 1.7 eV on Mn)", "starting_structure": "a measured one from the Crystallography Open Database"}, "ground_state": {"method": "r²SCAN+U", "program": "dft", "energy_above_hull_meV_per_atom": 0, "magnetic_order": "antiferromagnetic", "kind_of_order_is_decided_in_this_method": false}, "notes_on_the_results": {"notes": ["Perturbation theory here doesn't take r²SCAN with spin, so the electronic permittivity is HSE06's, on the same structure. The field's k-mesh was a little too coarse. So HSE06's response is corrected by half of the change that PBEsol+U shows from that mesh to a converged one, since HSE06's electronic permittivity changed by about that share in our tests. Uncorrected, the mean electronic permittivity is 5.89.", "Of the 7.93 that the ions add to the mean permittivity, 1.56 comes from the vibration at 437 cm⁻¹ (kinetic energy 78% O and 22% Mn), 0.93 from that at 224 cm⁻¹ (71% Mn and 29% O) and 0.92 from that at 499 cm⁻¹ (83% O and 17% Mn). The lowest vibration that adds 0.1 or more is at 182 cm⁻¹ (90% Mn), and adds 0.28. The polar vibrations' mean frequency, weighted by what each adds and taken over inverse squares, is 323 cm⁻¹.", "The lowest optical vibration's kinetic energy is 98% Mn, and the highest one's 94% O.", "The structure's symmetry forbids piezoelectricity.", "For comparison, the crystal was relaxed again and calculated wholly in PBEsol, with a U of 3.9 eV on Mn. Its volume there is 0.6% larger. That gives a mean electronic permittivity of 7.05 and a static one of 14.4, with the lowest vibration at 166 cm⁻¹. That relaxation, and any run in PBEsol with phonons or Berry phases, count in this record's times, but not in its values."]}, "run_times": {"this_property": ["r²SCAN+U finite-difference Γ-point phonons with their ground state (26 atoms, 60 k-points, spin-polarised): 22 min on 16 vCPUs (AMD EPYC).", "r²SCAN+U single point with Berry-phase polarisation, 24 runs (26 atoms, 90 k-points, spin-polarised): 1.7 to 3.8 min each on 16 vCPUs (AMD EPYC), summing to 68 min.", "HSE06 single point (26 atoms, 16 k-points, spin-polarised): 30 s on 16 vCPUs (AMD EPYC).", "HSE06 DFPT permittivity and Born charges with their ground state (26 atoms, 16 k-points, spin-polarised): 25 min on 32 vCPUs (AMD EPYC).", "PBEsol+U single point (26 atoms, 36 k-points, spin-polarised): 16 s on 4 vCPUs (AMD EPYC).", "PBEsol+U single point, 2 runs (26 atoms, 144 k-points, spin-polarised): 14 to 15 s each on 16 vCPUs (AMD EPYC).", "PBEsol+U single point with band energies, 6 runs (26 atoms, 144 k-points, spin-polarised): from 17 s (bands at 10 k-points) to 34 s (bands at 104 k-points) on 16 vCPUs (AMD EPYC), summing to 2.4 min.", "PBEsol+U DFPT permittivity and Born charges with their ground state (26 atoms, 16 k-points, spin-polarised): 2.3 min on 16 vCPUs (AMD EPYC).", "PBEsol+U DFPT permittivity and Born charges with their ground state (26 atoms, 96 k-points, 384-point k-mesh for the field's response in a reduced basis, spin-polarised): 6.8 min on 32 vCPUs (AMD EPYC).", "PBEsol+U relaxation (26 atoms, 36 k-points, spin-polarised, 6 steps): 13 s on 16 vCPUs (AMD EPYC).", "PBEsol+U DFPT Γ-point phonons, permittivity and Born charges with their ground state (26 atoms, 96 k-points, 384-point k-mesh for the field's response in a reduced basis, spin-polarised): 45 min on 32 vCPUs (AMD EPYC).", "Together these used 67 vCPU-hours."]}}